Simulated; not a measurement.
{"formula": "Mn2RuSn", "space_group": "I-4m2", "property": "orbital make-up of the electronic states", "method": {"name": "r²SCAN, with Löwdin's projections of the states", "program": "our DFT code", "known_error": "In our tests on 61 crystals, our DFT code and VASP agreed within 0.05 eV on a centre and 1 point on a share nine times in ten, but another choice of orbitals often changes a share by 10 to 60% of itself, and typically moves a centre by 0.1 eV, or by 0.3 for an early metal's d and 0.7 for a metal's p."}, "notes": ["Our DFT code projects the states on free atoms' orbitals, made orthogonal by Löwdin's method, and our own script averages over energy, so counts and shares are approximate.", "A shell's centre is the mean energy of the middle 80% of its filled states, over all its element's atoms, and its marks are the means around their 10% and 90% points. Its count includes its share of the bonds, so a formally empty shell has one too.", "Energies are from the Fermi level, and states are counted down to −12 eV, or −17 for Sn 5s and Sn 5p. A shell may have gaps between its marks, so its centre is a mean and needn't be a level. Weight in a distant band can pull a mark far out, and the centre too.", "Densities of states are of both spins, and are converged to about 5%, except beside narrow peaks and in dips. Those at the Fermi level are averaged over about 0.1 eV, so beside a steep edge they take in its tail.", "The rest of the states lies in shells that aren't named, such as most elements' outer s, or in no orbital, as between the atoms. Most metals' empty p shells aren't projected on, so their neighbours' counts and shares take in part of that weight.", "These states are calculated without spin–orbit coupling, which would split Sn 5p.", "The remaining notes are on the crystal's structure and ground state.", "r²SCAN can give a metal moments that are too large, or that the real one lacks, and can choose the wrong order.", "r²SCAN's large moments on Mn made several metals' volumes over 5% too large in our tests."], "caution": "The crystal's structure or ground state is in some doubt; see the notes after the results.", "values": {"filled_shells": {"Mn 3d": {"electrons_per_atom": 5.6, "centre_eV": -3.37, "lower_mark_eV": -4.8, "upper_mark_eV": -1.4}, "Ru 4d": {"electrons_per_atom": 7.6, "centre_eV": -2.38, "lower_mark_eV": -4.7, "upper_mark_eV": -0.9}, "Sn 5s": {"electrons_per_atom": 1.4, "centre_eV": -8.77, "lower_mark_eV": -10.2, "upper_mark_eV": -3.6}, "Sn 5p": {"electrons_per_atom": 3.2, "centre_eV": -4.07, "lower_mark_eV": -6.2, "upper_mark_eV": -1.1}}, "states_at_the_fermi_level_per_eV_per_atom": 0.34, "mean_states_per_eV_per_atom_in_ranges_from_the_fermi_level": {"−1.5 to 0 eV": 0.67, "−0.3 to 0 eV": 0.35, "0 to 0.3 eV": 0.35, "0 to 1.5 eV": 0.83}, "shares_at_the_fermi_level_percent": {"Mn 3d": 38, "Ru 4d": 36, "Sn 5p": 12, "Sn 5s": 2, "the rest": 12}, "states_at_the_fermi_level_per_eV_per_atom_of_its_element": {"Mn 3d": 0.26, "Ru 4d": 0.5, "Sn 5s": 0.029, "Sn 5p": 0.16}}, "structure": {"cell": {"a": 3.977, "c": 7.804}, "sites": [["Mn", "2a", 0, 0, 0], ["Mn", "2c", 0, 0.5, 0.25], ["Ru", "2b", 0, 0, 0.5], ["Sn", "2d", 0, 0.5, 0.75]], "relaxed_in": "r²SCAN", "starting_structure": "a calculated one from the Materials Project"}, "ground_state": {"method": "r²SCAN", "program": "our DFT code", "energy_above_hull_meV_per_atom": 0, "magnetic_order": "ferrimagnetic"}, "notes_on_the_results": {"notes": ["Within 1.5 eV of the Fermi level the density of states, per eV and atom and averaged over about 0.1 eV, is highest (1.57) at +1.10 eV. Within 1.5 eV of the Fermi level it is lowest (0.33) at −0.05 eV.", "The remaining notes are on the crystal's structure and ground state.", "The crystal's relaxation began in space group F-43m with 4 atoms in the primitive cell, and didn't keep that symmetry.", "Its opposed Mn moments are equal, as in an antiferromagnet, and it counts as ferrimagnetic only because no symmetry relates their sites.", "Against the structure on which the magnetic orders were first compared, the lowest one's relaxation strains the crystal by up to 21.2%."]}, "run_times": {"this_property": ["Our DFT code, r²SCAN single point with density of states (16 atoms, 245 k-points, 1,296-point k-mesh for the density of states, spin-polarised): 2.2 min on 16 vCPUs (AMD EPYC)."]}}